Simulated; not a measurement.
{"formula": "LiYS2", "space_group": "R-3m", "property": "lattice thermal conductivity", "of": {"temperature_K": 600}, "method": {"name": "the phonons' Boltzmann equation with three-phonon, four-phonon and isotope scattering, and wave-like tunnelling between branches, on forces from r²SCAN", "program": "The DFT code, phono3py 4.13 and FourPhonon 1.3, with our own scripts for the force constants", "known_error": "In our tests near 300 K, some in PBEsol, crystals that were too anharmonic for this method or had imaginary modes came out at 0.3 to 4 times the measured value."}, "notes": ["The crystal is taken as perfectly ordered, and any mixing of its elements on one kind of site, as in a solid solution, would usually lower the conductivity, and greatly if their masses differ widely.", "Wavevectors q are in the reciprocal axes of the conventional cell.", "The remaining notes are on the crystal's structure and ground state.", "The gap in r²SCAN is typically 20 to 30% too narrow, by our tests."], "caution": "Some of these results are doubtful; see the notes after them.", "values": {"conductivity_W_per_m_K": null}, "structure": {"cell": {"a": 3.909, "c": 18.524}, "sites": [["Li", "3a", 0, 0, 0], ["Y", "3b", 0, 0, 0.5], ["S", "6c", 0, 0, 0.2499]], "relaxed_in": "r²SCAN", "starting_structure": "a calculated one from the Materials Project"}, "ground_state": {"method": "r²SCAN", "program": "dft", "energy_above_hull_meV_per_atom": 0, "magnetic_order": "none"}, "notes_on_the_results": {"notes": ["The conductivity isn't settled, since at 600 K the calculated widths of its phonons are on average 35.7% of their frequencies, counting none as over 100%, and we trust this perturbation theory only up to 8%. Without four-phonon scattering, whose calculated rates are unsure once they are so high, the mean width would be 7.6%. The fitted force constants give no imaginary phonon.", "The solution itself came to 0.99 W/(m K), as a mean over directions. That and the figures below may be far off, and count as no values. In our tests, crystals that were too anharmonic mostly came out at 0.4 to 0.9 times their measured conductivities, but CuI at 4 times. The force constants were fitted to the forces in 108 randomly displaced supercells, with Born charges found by perturbation theory with r²SCAN.", "By direction, the solution came to 1.13 W/(m K) in the plane of a and b, and 0.71 along c.", "The heat capacity is 1.99 MJ/(m³ K). In displacements as large as classical thermal motion's, the cubic forces are 28% of the harmonic ones. The strongest bonds set that figure, which says little of a loosely held atom. Over all the modes, most of which carry little heat, the phonons' widths are on average 35.7% of their frequencies, and would be 7.6% without four-phonon scattering. Four-phonon collisions make 34% of the scattering of those that carry the heat.", "Half of the heat is carried by phonons below 78 cm⁻¹, and nine tenths below 269, in a spectrum that reaches 360. Half is carried by free paths of over 3.3 nm, in modes that hold 1.4% of the heat capacity. Half is carried by phonons that are faster than 3.0 km/s, and half by those that live longer than 1.1 ps. These medians follow whichever modes still carry the heat, so more scattering can raise them.", "By frequency, in steps of 50 cm⁻¹ from zero, the shares of the heat are 33, 35, 14, 1, 5 and 9%, with 4% above 300. By branch, counted from the lowest at each wavevector, the first 6 carry 13, 40, 29, 1, 0 and 0%, and the other 6 together 17%.", "These are the 8 modes with the largest shares of the heat on this mesh of 3,249 wavevectors, each with its number of equivalent wavevectors, its frequency, speed and lifetime, and their joint share: branch 3 at q = (1/19, 0, 0), ×6, 32 cm⁻¹, 6.0 km/s, 7.0 ps, 5.6%; branch 1 at q = (1/19, 0, 1/3), ×6, 26 cm⁻¹, 3.2 km/s, 12 ps, 2.6%; branch 2 at q = (1/19, 0, 0), ×6, 19 cm⁻¹, 3.6 km/s, 8.7 ps, 2.5%; branch 3 at q = (0, 0, 1/3), ×2, 29 cm⁻¹, 4.7 km/s, 11 ps, 2.4%; branch 2 at q = (1/19, 0, 1/3), ×6, 26 cm⁻¹, 3.3 km/s, 8.8 ps, 2.1%; branch 2 at q = (0, 1/19, 1/3), ×6, 26 cm⁻¹, 3.4 km/s, 8.3 ps, 2.0%; branch 2 at q = (1/19, 1/19, 2/3), ×12, 49 cm⁻¹, 2.9 km/s, 6.2 ps, 1.6%; branch 2 at q = (1/19, 1/19, 0), ×6, 33 cm⁻¹, 3.6 km/s, 6.7 ps, 1.5%. The modes nearest Γ also stand for the longer waves that the mesh misses, so their shares, and those of the lowest frequencies, depend on the mesh. The four-phonon rates are sampled at random, so the lifetime and share of a mode that is scattered mostly that way can be far off.", "It would be 56% higher without four-phonon scattering, the same with one isotope of each element, and the same by relaxation times. Tunnelling between modes gives 29% of it, or 0.29 W/(m K), which is left out of the shares of the heat above. Our own correction for the longest sound waves, which phono3py's mesh samples poorly, gives 6% of the conductivity. In grains of 100 nm, whose walls scatter every phonon, it is 0.92 W/(m K), or 93% as much. That includes 0.29 W/(m K) of tunnelling, which was calculated again with the walls' scattering added to the modes' widths. Of the heat in those grains, tunnelling aside, half is carried below 81 cm⁻¹ and nine tenths below 273, and the lowest three branches carry 79%. With tunnelling, the conductivity within such a grain is 1.06 W/(m K) along a, 1.06 along b and 0.65 along c. Tunnelling isn't calculated again for the mean values without four-phonon scattering and with one isotope of each element, but is held at 0.29 W/(m K).", "By the fitted force constants, the lowest optical mode at Γ is 141 cm⁻¹, moving the atoms mostly perpendicular to c, with 91% of its kinetic energy on Li; and the lowest mode of the waves that double the cell, at q = (0, 0, 3/2), is 46 cm⁻¹, moving the atoms mostly perpendicular to c, with 64% of its kinetic energy on Y and 36% on S. A mode can be low because its atoms are heavy, so these shares needn't show which atom is held most loosely.", "At 600 K its phonons are strongly damped. Heat then also shifts their frequencies, which is left out, and can change the value by a third or more.", "A separate calculation of its harmonic spectrum, by frozen waves, found no imaginary mode at its own wavevectors."]}, "run_times": {"this_property": ["Drawing of randomly displaced supercells: 1 s on 4 vCPUs (Intel Xeon).", "r²SCAN single point, 16 runs: from 7 s (28 atoms, 18 k-points) to 14 s (32 atoms, 18 k-points) on 16 vCPUs (AMD EPYC), summing to 2.8 min.", "r²SCAN single point, 96 runs: from 9 s (28 atoms, 2×2×2 k-mesh) to 24 s (32 atoms, 12 k-points) on 4 vCPUs (AMD EPYC), summing to 23 min.", "r²SCAN DFPT permittivity and Born charges with their ground state (4 atoms, 108 k-points, further k-points of its own for the field's response): 14 s on 4 vCPUs (AMD EPYC).", "phono3py and FourPhonon, phonon Boltzmann transport with three-phonon scattering and randomly sampled four-phonon processes, after a fit of force constants to given forces (4 atoms, 3,249 three-phonon q-points): 2.2 min on 16 vCPUs (AMD EPYC).", "Together these used 2.9 vCPU-hours."]}}